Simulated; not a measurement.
{"formula": "Ca2Ge", "space_group": "Fm-3m", "property": "point defect", "of": {"defect": "Mg on Ca's site"}, "method": {"name": "HSE06 supercell at one k-point, with the atoms held where r²SCAN left them after a search in PBEsol, and corrected for its size", "program": "VASP 6.6.1, with our DFT code for the band gap and the permittivities, and pydefect 0.10.1 for the correction"}, "notes": ["VASP then ran HSE06 on one of the defect's structures and on the perfect cell, with the atoms held. Those are the states that were stable in r²SCAN or might become so, and the hybrid hasn't tested any other charge. The valence-band top is the perfect cell's highest level, moved by r²SCAN's step from its k-point to the true top, and the gap of 1.0 eV is HSE06's by our DFT code.", "An electron that might trap itself beside it wasn't sought. Only the nearest neighbours are listed, so longer bonds may be left out."], "structure": {"cell": {"a": 7.172}, "sites": [["Ca", "8c", 0.25, 0.25, 0.25], ["Ge", "4a", 0, 0, 0]], "relaxed_in": "r²SCAN", "starting_structure": "a calculated one from the Materials Project"}, "values": {"host_band_gap_eV": 1.03, "stable_charges": [0], "transition_levels": []}, "ground_state": {"method": "r²SCAN", "program": "our DFT code", "energy_above_hull_meV_per_atom": 0, "magnetic_order": "none"}, "notes_on_the_results": {"notes": ["Charges from +2 to −2 were calculated, in a supercell of 48 atoms whose images lie 12.4 Å apart. There, at one mean-value k-point, away from Γ, VASP relaxed 15 defect structures with PBEsol, and then, with r²SCAN, the best at each charge that the defect held. A relaxation stops, often at its first step in the second functional, once it is predicted to gain under 4 meV more in the first or 8 meV in the second, and that gain is counted. One that runs out of steps may have up to 50 meV left. The size correction (after Kumagai and Oba) uses a static permittivity of 15.9.", "The defect is neutral at every Fermi level, with no level found in the gap. No positive state was found to be stable in the gap. No negative state was found to be stable in the gap.", "Counting from the valence-band top, the study from r²SCAN's energies, in the same gap, has no level in the gap.", "At a charge of 0, it has 4 Ge at 3.04 Å and 6 Ca at 3.51 Å, where Ca had 4 Ge at 3.11 Å and 6 Ca at 3.59 Å.", "The remaining notes are on the crystal's structure and ground state.", "At its size, the gap in r²SCAN is typically 20 to 40% too narrow, by our tests, and can be under half the real one."], "on_the_method": {"known_error": "This sort of defect wasn't checked systematically, but donors' levels deeper than 0.1 eV were 0.3 eV from measured ones on average, and anion vacancies' 0.5 eV."}}, "run_times": {"this_property": ["Our DFT code, r²SCAN single point (3 atoms, 5×5×5 k-mesh): 4 s on 4 vCPUs (Intel Xeon).", "Our DFT code, HSE06 single point with band energies (3 atoms, 6×6×6 k-mesh, bands at 2 k-points): 12 s on 16 vCPUs (Intel Xeon).", "Our DFT code, r²SCAN single point with band energies (3 atoms, 6×6×6 k-mesh, bands at 4 k-points): 5 s on 4 vCPUs (Intel Xeon).", "Our DFT code, r²SCAN DFPT Γ-point phonons, permittivity and Born charges with their ground state (3 atoms, 6×6×6 k-mesh, further k-points of its own for the field's response): 25 s on 4 vCPUs (Intel Xeon).", "pydefect, finite-size charge corrections, 13 runs: 2 to 3 s each on 4 vCPUs, summing to 30 s.", "Its runs, timed or not, include those on the perfect crystal, and the semilocal search for the defect's structures."]}}